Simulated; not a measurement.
{"material": "YAs on AlGaN₂(0001)", "family": "contacts to nitride semiconductors", "design": {"semiconductor": "AlGaN2", "face": "(0001)", "contact": "YAs"}, "name": "YAs on AlGaN₂(0001)", "semiconductor": "AlGaN2", "semiconductor_face": "(0001)", "contact": "YAs", "contact_structure": "rock salt", "contact_space_group": "Fm-3m", "spin": "none, so any magnetic order is left out", "terminating_element": null, "segregated_element": null, "method": "Periodic cells of alternating semiconductor and contact, each with two interfaces and its own orientation of the contact, which takes the strain. The learned potential PET-MAD chose each cell's endings and arrangement. Our DFT code then relaxed all but the semiconductor's middle in r²SCAN (PAW, 480 eV). A barrier joins r²SCAN's Fermi level to the bulk's HSE06 band edges through the electrostatic potential in that middle, with spin–orbit coupling in the valence edge. It is the named face's, and the interface energy is the mean of that face's and the opposite one's. The interface energy is against the bulk semiconductor and the strained contact, whose strain energy is the learned potential's, at the chemical potentials given, which are in the middle of any range that is left free, and against the pure element for any added atoms. That with no reservoir has each cell at the potentials that favour it least, of those that the two crystals allow with the difference between the two mixed elements held as given. A relaxation has settled once its forces are under 0.12 eV/Å and the next step promises under 0.03 eV, or once they are under 0.35 eV/Å and two steps have gained under 0.03 eV.", "check_against_measurements": {"summary": "This method failed its comparison with measurements on such contacts. Against published electron barriers of 13 contacts on GaN and AlN, it was 1.16 eV off (root mean square), though studies of n-type and p-type layers differ by more than that among themselves. Within one study, the difference between two contacts was 1.00 eV off, which is worse than the 0.42 eV of predicting none. AlGaN₂, BN, most compounds and interface energies are unchecked. That comparison came before the search was made to favour stoichiometric faces, and a rerun of most of its cases was still worse than predicting none. The calculated gaps of GaN and AlN are 3.15 and 5.61 eV, against a measured 3.43 (Liu et al., MRS Proceedings) and 6.02 (Physical Review B 82, 075208, 2010). So these values are this method's, and aren't known to be a real contact's.", "properties": {}}, "notes": ["across this face the ordered alloy is a stack of pure planes, and each face is tried with only three of its four endings, so which parent compound's layer the contact meets, and a surplus of up to a plane, needn't be a preference", "on this polar face the barrier is rough, as the potential's slope in the semiconductor's middle is followed in a straight line to the face", "arsenic's chemical potential is against its layers as r²SCAN relaxed them, which lie much further apart than in grey arsenic", "every interface is clean and at 0 K; the search lets the outer 3 to 4 Å of each crystal mix, which for a reactive metal can take up most or all of the contact, as that may be only 11 Å thick", "the search is short and can miss the lowest arrangement, and the barriers have no image lowering or band bending", "the k-mesh is shifted to leave out the zone's centre, so states at a band's very edge aren't sampled; a negative barrier means that the Fermi level lies in the band, and its size is rough", "VASP supplied the band edges' small steps from the k-mesh to the true extrema, and the spin–orbit shift", "the two mixed elements' chemical potentials differ as the energies of formation of AlN and GaN do, or as nearly as the contact allows", "in choosing the cells, any more or less N than a stoichiometric face has was priced at whichever end of the semiconductor's range of chemical potentials favours it least", "AlGaN₂ is an ordered crystal, which stands for the alloy with equal parts", "the search could add or remove outer atoms, so the element that meets the contact needn't be the one that usually ends this face"], "electron_barrier_eV": 1.21, "hole_barrier_eV": 2.98, "hse06_band_gap_eV": 4.18, "interface_energy_J_per_m2": 1.38, "interface_energy_with_no_reservoir_J_per_m2": 2.53, "values_are": "means over the cells", "cells_without_a_result": 0, "barrier_standard_error_eV": 0.29, "barrier_standard_error_is": "from these cells' scatter", "chemical_potentials_against_the_elements_eV": {"Al": -2.6, "Ga": -0.65, "N": -0.65, "Y": -1.83, "As": -1.83}, "cells": [{"contact_face": "(111)", "contact_strains_percent": [1.0, 1.0], "area_angstrom2": 60.0, "formula": "Al28As16Ga33N63Y20", "electron_barrier_eV": 0.92, "hole_barrier_eV": 3.27, "interface_energy_J_per_m2": 1.33, "rough_electron_barrier_at_the_opposite_face_eV": 1.53, "k_mesh": [4, 4, 1], "largest_force_eV_per_angstrom": 0.3, "relaxation_settled": true, "thickest_mixed_layer_angstrom": 0.2, "contact_atoms": 36, "contact_atoms_over_3.6_angstrom_from_the_semiconductors": 24, "structure_from_the_learned_potential": {"lattice_angstrom": [[-1.573, 8.172, 0.0], [-6.291, -5.448, 0.0], [-2.552, -4.686, 38.009]], "species": ["As", "As", "As", "As", "Y", "Y", "Y", "Y", "N", "N", "N", "N", "N", "N", "N", "Ga", "Ga", "Ga", "Ga", "Ga", "Ga", "Ga", "N", "N", "N", "N", "N", "N", "N", "Al", "Al", "Al", "Al", "Al", "Al", "Al", "N", "N", "N", "N", "N", "N", "N", "Ga", "Ga", "Ga", "Ga", "Ga", "Ga", "Ga", "N", "N", "N", "N", "N", "N", "N", "Al", "Al", "Al", "Al", "Al", "Al", "Al", "N", "N", "N", "N", "N", "N", "N", "Ga", "Ga", "Ga", "Ga", "Ga", "Ga", "Ga", "N", "N", "N", "N", "N", "N", "N", "Al", "Al", "Al", "Al", "Al", "Al", "Al", "N", "N", "N", "N", "N", "N", "N", "Ga", "Ga", "Ga", "Ga", "Ga", "Ga", "Ga", "Al", "Al", "Al", "N", "N", "N", "N", "N", "N", "N", "Al", "Al", "Al", "Al", "Ga", "N", "Ga", "Ga", "Ga", "N", "N", "Ga", "N", "N", "N", "N", "Y", "Y", "Y", "Y", "As", "As", "As", "As", "Y", "Y", "Y", "Y", "As", "As", "As", "As", "Y", "Y", "Y", "Y", "As", "As", "As", "As", "Y", "Y", "Y", "Y"], "cartesian_positions_angstrom": [[-6.293, -3.649, -14.098], [-3.884, 3.108, -14.094], [-7.074, 0.504, -14.089], [-3.219, -0.948, -14.084], [-3.156, 5.422, -12.682], [-2.27, 1.28, -12.372], [-6.281, 2.808, -12.378], [-5.621, -1.42, -12.369], [-1.607, 2.701, -10.656], [-4.724, -2.684, -10.648], [-7.83, 2.704, -10.65], [-4.808, 2.713, -10.556], [-6.242, -0.07, -10.557], [-3.111, 0.079, -10.551], [-3.149, 5.446, -10.486], [-6.292, -3.634, -9.908], [-1.56, 4.503, -9.883], [-4.761, 4.544, -9.882], [-1.549, -0.88, -9.881], [-4.621, -0.87, -9.782], [-3.228, 1.884, -9.783], [-6.31, 1.711, -9.778], [-6.291, -3.633, -7.947], [-1.566, 4.527, -7.923], [-4.732, 4.54, -7.923], [-1.565, -0.898, -7.922], [-3.156, 1.833, -7.87], [-4.698, -0.907, -7.869], [-6.3, 1.797, -7.867], [-3.146, 5.447, -7.348], [-4.72, -2.733, -7.317], [-1.565, 2.727, -7.317], [-0.008, 0.005, -7.316], [-3.126, 0.005, -7.298], [-6.296, -0.02, -7.297], [-4.732, 2.738, -7.296], [-4.723, -2.726, -5.436], [-6.294, -0.004, -5.422], [-3.143, 0.002, -5.422], [-4.722, 2.728, -5.422], [-0.002, 0.005, -5.435], [-1.57, 2.723, -5.435], [-3.147, 5.448, -5.452], [-6.292, -3.631, -4.754], [-1.579, 4.54, -4.759], [-4.718, -0.91, -4.757], [-6.295, 1.817, -4.756], [-1.57, -0.912, -4.759], [-3.145, 1.819, -4.756], [-4.717, 4.546, -4.759], [-6.291, -3.632, -2.798], [-1.573, 4.54, -2.798], [-4.718, -0.908, -2.798], [-6.291, 1.816, -2.798], [-1.573, -0.908, -2.798], [-3.145, 1.816, -2.798], [-4.718, 4.54, -2.798], [-4.718, -2.724, -2.226], [-6.291, 0.0, -2.226], [-3.145, 0.0, -2.226], [-4.718, 2.724, -2.226], [0.0, 0.0, -2.226], [-1.573, 2.724, -2.226], [-3.145, 5.448, -2.226], [-4.718, -2.724, -0.334], [-6.291, 0.0, -0.334], [-3.145, 0.0, -0.334], [-4.718, 2.724, -0.334], [0.0, 0.0, -0.334], [-1.573, 2.724, -0.334], [-3.145, 5.448, -0.334], [-6.291, -3.632, 0.334], [-1.573, 4.54, 0.334], [-4.718, -0.908, 0.334], [-6.291, 1.816, 0.334], [-1.573, -0.908, 0.334], [-3.145, 1.816, 0.334], [-4.718, 4.54, 0.334], [-6.291, -3.632, 2.3], [-1.573, 4.54, 2.3], [-4.718, -0.908, 2.3], [-6.291, 1.816, 2.3], [-1.573, -0.908, 2.3], [-3.145, 1.816, 2.3], [-4.718, 4.54, 2.3], [-4.718, -2.724, 2.872], [-6.291, 0.0, 2.872], [-3.145, 0.0, 2.872], [-4.718, 2.724, 2.872], [0.0, 0.0, 2.872], [-1.573, 2.724, 2.872], [-3.145, 5.448, 2.872], [-4.708, -2.751, 4.773], [-6.292, -0.011, 5.022], [-3.162, -0.019, 4.801], [-4.703, 2.684, 4.731], [-0.028, 0.056, 4.812], [-1.576, 2.698, 4.814], [-3.108, 5.508, 4.739], [-6.262, -3.584, 5.519], [-1.645, 4.498, 5.305], [-4.646, -1.005, 5.484], [-6.31, 1.907, 5.35], [-1.58, -0.869, 5.441], [-3.159, 1.786, 5.428], [-4.672, 4.522, 5.458], [-6.361, 0.05, 7.371], [-3.486, 5.363, 7.553], [-4.768, 3.012, 7.536], [-6.349, -3.564, 7.517], [-4.809, -0.938, 7.52], [-3.259, 1.854, 7.426], [-1.687, -0.9, 7.509], [-1.692, 4.597, 7.692], [-6.326, 1.912, 7.45], [-4.856, 4.575, 8.531], [-1.687, 2.667, 8.071], [-3.312, 0.06, 8.072], [-6.359, -5.382, 8.008], [-4.932, -2.632, 8.478], [-1.602, 4.628, 9.897], [-1.712, 2.747, 9.977], [-1.656, -0.873, 10.159], [-6.344, 1.839, 10.306], [-3.173, 1.819, 10.739], [-3.254, 0.072, 9.971], [-7.91, 2.778, 9.911], [-4.782, 4.642, 10.389], [-4.912, -2.618, 10.449], [-4.82, 2.764, 10.852], [-3.113, 5.526, 10.68], [-6.492, 0.077, 10.795], [-6.536, -3.668, 11.504], [-4.614, -0.81, 11.715], [-1.796, 5.695, 12.642], [-4.868, 3.0, 13.058], [-2.988, 1.112, 13.461], [-6.456, -1.605, 13.876], [-7.376, 2.592, 13.917], [-4.209, 5.411, 14.028], [-1.801, -0.585, 15.614], [-4.955, -3.293, 15.66], [-2.487, 3.472, 15.637], [-5.753, 0.662, 15.653], [-1.001, 1.653, 17.262], [-4.134, -1.05, 17.254], [-1.779, 5.746, 17.245], [-4.907, 2.983, 17.174], [-4.135, 5.272, 18.919], [-7.265, 2.558, 18.921], [-3.356, 1.202, 18.926], [-6.495, -1.522, 18.946], [-1.765, -0.623, 20.576], [-4.92, -3.338, 20.58], [-2.568, 3.463, 20.587], [-5.706, 0.747, 20.589], [-4.934, 3.029, 22.225], [-1.779, 5.72, 22.221], [-4.107, -1.067, 22.222], [-0.988, 1.645, 22.245]]}, "structure_relaxed_in_r2scan": {"lattice_angstrom": [[-1.573, 8.172, 0.0], [-6.291, -5.448, 0.0], [-2.757, -5.051, 37.887]], "species": ["As", "As", "As", "As", "Y", "Y", "Y", "Y", "N", "N", "N", "N", "N", "N", "N", "Ga", "Ga", "Ga", "Ga", "Ga", "Ga", "Ga", "N", "N", "N", "N", "N", "N", "N", "Al", "Al", "Al", "Al", "Al", "Al", "Al", "N", "N", "N", "N", "N", "N", "N", "Ga", "Ga", "Ga", "Ga", "Ga", "Ga", "Ga", "N", "N", "N", "N", "N", "N", "N", "Al", "Al", "Al", "Al", "Al", "Al", "Al", "N", "N", "N", "N", "N", "N", "N", "Ga", "Ga", "Ga", "Ga", "Ga", "Ga", "Ga", "N", "N", "N", "N", "N", "N", "N", "Al", "Al", "Al", "Al", "Al", "Al", "Al", "N", "N", "N", "N", "N", "N", "N", "Ga", "Ga", "Ga", "Ga", "Ga", "Ga", "Ga", "Al", "Al", "Al", "N", "N", "N", "N", "N", "N", "N", "Al", "Al", "Al", "Al", "Ga", "N", "Ga", "Ga", "Ga", "N", "N", "Ga", "N", "N", "N", "N", "Y", "Y", "Y", "Y", "As", "As", "As", "As", "Y", "Y", "Y", "Y", "As", "As", "As", "As", "Y", "Y", "Y", "Y", "As", "As", "As", "As", "Y", "Y", "Y", "Y"], "cartesian_positions_angstrom": [[-6.296, -3.675, -14.054], [-3.909, 3.09, -14.062], [-7.082, 0.457, -14.069], [-3.214, -0.957, -14.057], [-3.165, 5.405, -12.694], [-2.304, 1.294, -12.41], [-6.291, 2.74, -12.413], [-5.588, -1.418, -12.406], [-1.608, 2.698, -10.622], [-4.724, -2.674, -10.604], [-7.818, 2.701, -10.604], [-4.808, 2.71, -10.524], [-6.234, -0.062, -10.533], [-3.112, 0.083, -10.524], [-3.148, 5.445, -10.474], [-6.291, -3.635, -9.925], [-1.553, 4.508, -9.898], [-4.76, 4.539, -9.892], [-1.552, -0.879, -9.894], [-4.626, -0.869, -9.784], [-3.221, 1.883, -9.785], [-6.306, 1.72, -9.772], [-6.292, -3.632, -7.925], [-1.566, 4.529, -7.907], [-4.73, 4.54, -7.903], [-1.567, -0.898, -7.904], [-3.155, 1.834, -7.853], [-4.699, -0.907, -7.852], [-6.3, 1.798, -7.844], [-3.145, 5.448, -7.353], [-4.72, -2.734, -7.322], [-1.563, 2.728, -7.322], [-0.009, 0.006, -7.32], [-3.126, 0.005, -7.304], [-6.296, -0.02, -7.3], [-4.73, 2.738, -7.301], [-4.721, -2.727, -5.424], [-6.292, -0.006, -5.411], [-3.141, 0.002, -5.413], [-4.721, 2.727, -5.411], [-0.001, 0.004, -5.422], [-1.569, 2.723, -5.424], [-3.145, 5.448, -5.44], [-6.291, -3.632, -4.758], [-1.578, 4.539, -4.763], [-4.716, -0.91, -4.761], [-6.294, 1.815, -4.761], [-1.57, -0.912, -4.764], [-3.144, 1.819, -4.761], [-4.716, 4.545, -4.764], [-6.291, -3.632, -2.798], [-1.573, 4.54, -2.798], [-4.718, -0.908, -2.798], [-6.291, 1.816, -2.798], [-1.573, -0.908, -2.798], [-3.145, 1.816, -2.798], [-4.718, 4.54, -2.798], [-4.718, -2.724, -2.226], [-6.291, 0.0, -2.226], [-3.145, 0.0, -2.226], [-4.718, 2.724, -2.226], [0.0, 0.0, -2.226], [-1.573, 2.724, -2.226], [-3.145, 5.448, -2.226], [-4.718, -2.724, -0.334], [-6.291, 0.0, -0.334], [-3.145, 0.0, -0.334], [-4.718, 2.724, -0.334], [0.0, 0.0, -0.334], [-1.573, 2.724, -0.334], [-3.145, 5.448, -0.334], [-6.291, -3.632, 0.334], [-1.573, 4.54, 0.334], [-4.718, -0.908, 0.334], [-6.291, 1.816, 0.334], [-1.573, -0.908, 0.334], [-3.145, 1.816, 0.334], [-4.718, 4.54, 0.334], [-6.291, -3.632, 2.3], [-1.573, 4.54, 2.3], [-4.718, -0.908, 2.3], [-6.291, 1.816, 2.3], [-1.573, -0.908, 2.3], [-3.145, 1.816, 2.3], [-4.718, 4.54, 2.3], [-4.718, -2.724, 2.872], [-6.291, 0.0, 2.872], [-3.145, 0.0, 2.872], [-4.718, 2.724, 2.872], [0.0, 0.0, 2.872], [-1.573, 2.724, 2.872], [-3.145, 5.448, 2.872], [-4.715, -2.738, 4.763], [-6.287, -0.005, 4.782], [-3.153, -0.004, 4.769], [-4.706, 2.739, 4.776], [-0.006, 0.004, 4.77], [-1.573, 2.699, 4.759], [-3.17, 5.447, 4.76], [-6.278, -3.625, 5.451], [-1.601, 4.52, 5.366], [-4.704, -0.939, 5.436], [-6.287, 1.833, 5.394], [-1.58, -0.912, 5.432], [-3.146, 1.805, 5.442], [-4.732, 4.548, 5.481], [-6.31, -0.033, 7.758], [-3.137, 5.446, 7.979], [-4.696, 2.739, 7.974], [-6.274, -3.616, 7.41], [-4.72, -0.945, 7.4], [-3.145, 1.799, 7.414], [-1.585, -0.918, 7.386], [-1.614, 4.505, 7.321], [-6.282, 1.838, 7.367], [-4.737, 4.56, 7.483], [-1.559, 2.696, 7.968], [-3.168, -0.034, 8.024], [-6.326, -5.42, 7.966], [-4.742, -2.714, 8.185], [-1.084, 4.655, 9.986], [-1.475, 2.766, 9.879], [-1.566, -0.916, 10.64], [-6.34, 1.496, 9.935], [-3.059, 1.794, 10.433], [-3.148, -0.005, 9.876], [-7.831, 2.648, 9.814], [-4.6, 4.555, 10.556], [-4.67, -2.738, 10.11], [-4.731, 2.665, 9.96], [-2.966, 5.357, 9.905], [-6.301, 0.302, 11.445], [-6.349, -3.795, 11.264], [-4.338, -1.015, 11.728], [-1.941, 5.499, 12.605], [-5.286, 2.185, 12.525], [-3.425, 0.793, 13.814], [-6.646, -1.945, 13.772], [-7.572, 2.29, 13.976], [-4.596, 4.79, 13.357], [-2.011, -0.939, 15.57], [-5.151, -3.691, 15.475], [-2.725, 3.037, 15.449], [-5.9, 0.306, 15.576], [-1.199, 1.284, 17.152], [-4.333, -1.47, 17.157], [-2.0, 5.342, 17.108], [-5.107, 2.647, 17.114], [-4.341, 4.881, 18.789], [-7.48, 2.176, 18.799], [-3.56, 0.826, 18.814], [-6.713, -1.915, 18.822], [-1.976, -1.005, 20.47], [-5.131, -3.724, 20.473], [-2.772, 3.079, 20.486], [-5.917, 0.36, 20.468], [-5.141, 2.647, 22.091], [-1.991, 5.346, 22.085], [-4.322, -1.456, 22.082], [-1.196, 1.264, 22.099]]}}, {"contact_face": "(111)", "contact_strains_percent": [1.0, 1.0], "area_angstrom2": 60.0, "formula": "Al28As16Ga33N63Y20", "electron_barrier_eV": 1.49, "hole_barrier_eV": 2.69, "interface_energy_J_per_m2": 1.42, "rough_electron_barrier_at_the_opposite_face_eV": 1.48, "k_mesh": [4, 4, 1], "largest_force_eV_per_angstrom": 0.281, "relaxation_settled": true, "thickest_mixed_layer_angstrom": 0.2, "contact_atoms": 36, "contact_atoms_over_3.6_angstrom_from_the_semiconductors": 26, "structure_from_the_learned_potential": {"lattice_angstrom": [[-1.573, 8.172, 0.0], [-6.291, -5.448, 0.0], [-1.151, -3.377, 38.055]], "species": ["As", "As", "As", "As", "Y", "Y", "Y", "Y", "N", "N", "N", "N", "N", "N", "N", "Ga", "Ga", "Ga", "Ga", "Ga", "Ga", "Ga", "N", "N", "N", "N", "N", "N", "N", "Al", "Al", "Al", "Al", "Al", "Al", "Al", "N", "N", "N", "N", "N", "N", "N", "Ga", "Ga", "Ga", "Ga", "Ga", "Ga", "Ga", "N", "N", "N", "N", "N", "N", "N", "Al", "Al", "Al", "Al", "Al", "Al", "Al", "N", "N", "N", "N", "N", "N", "N", "Ga", "Ga", "Ga", "Ga", "Ga", "Ga", "Ga", "N", "N", "N", "N", "N", "N", "N", "Al", "Al", "Al", "Al", "Al", "Al", "Al", "N", "N", "N", "N", "N", "N", "N", "Ga", "Ga", "Ga", "Ga", "Ga", "Ga", "Ga", "Al", "Al", "Al", "N", "N", "N", "N", "N", "N", "N", "Al", "Al", "Al", "Al", "Ga", "Ga", "Ga", "Ga", "N", "N", "Ga", "N", "N", "N", "N", "N", "Y", "Y", "Y", "Y", "As", "As", "As", "As", "Y", "Y", "Y", "Y", "As", "As", "As", "As", "Y", "Y", "Y", "Y", "As", "As", "As", "As", "Y", "Y", "Y", "Y"], "cartesian_positions_angstrom": [[-6.293, 0.853, -14.13], [-5.495, -3.202, -14.121], [-2.392, -0.479, -14.125], [-3.145, 3.599, -14.026], [-7.875, 2.683, -12.695], [-3.104, -2.661, -12.383], [-4.057, 1.322, -12.372], [-7.004, -1.474, -12.375], [-4.658, -2.725, -10.609], [-6.322, -0.055, -10.615], [-4.694, 2.671, -10.595], [-3.178, 0.056, -10.603], [-3.209, 5.448, -10.592], [-1.542, 2.774, -10.585], [-1.576, 8.169, -10.5], [-1.623, -0.892, -9.889], [-6.253, -3.605, -9.888], [-6.285, 1.766, -9.89], [-4.718, -0.91, -9.876], [-1.646, 4.596, -9.786], [-4.732, 4.448, -9.781], [-3.063, 1.854, -9.784], [-6.284, 1.805, -7.928], [-1.586, -0.911, -7.927], [-6.285, -3.622, -7.927], [-4.718, -0.909, -7.919], [-1.586, 4.551, -7.874], [-4.721, 4.522, -7.871], [-3.13, 1.824, -7.872], [-0.002, -0.001, -7.353], [-3.146, -0.007, -7.316], [-6.284, 0.002, -7.316], [-4.725, -2.72, -7.315], [-3.157, 5.461, -7.296], [-1.555, 2.727, -7.298], [-4.725, 2.706, -7.296], [-4.72, -2.722, -5.433], [-6.291, 0.0, -5.435], [-3.148, -0.001, -5.434], [-4.722, 2.72, -5.422], [-0.001, -0.0, -5.456], [-1.569, 2.725, -5.423], [-3.149, 5.452, -5.422], [-6.288, -3.637, -4.759], [-1.572, 4.543, -4.755], [-4.719, -0.907, -4.757], [-6.298, 1.816, -4.759], [-1.571, -0.901, -4.759], [-3.145, 1.815, -4.756], [-4.722, 4.54, -4.755], [-6.291, -3.632, -2.798], [-1.573, 4.54, -2.798], [-4.718, -0.908, -2.798], [-6.291, 1.816, -2.798], [-1.573, -0.908, -2.798], [-3.145, 1.816, -2.798], [-4.718, 4.54, -2.798], [-4.718, -2.724, -2.226], [-6.291, 0.0, -2.226], [-3.145, 0.0, -2.226], [-4.718, 2.724, -2.226], [0.0, 0.0, -2.226], [-1.573, 2.724, -2.226], [-3.145, 5.448, -2.226], [-4.718, -2.724, -0.334], [-6.291, 0.0, -0.334], [-3.145, 0.0, -0.334], [-4.718, 2.724, -0.334], [0.0, 0.0, -0.334], [-1.573, 2.724, -0.334], [-3.145, 5.448, -0.334], [-6.291, -3.632, 0.334], [-1.573, 4.54, 0.334], [-4.718, -0.908, 0.334], [-6.291, 1.816, 0.334], [-1.573, -0.908, 0.334], [-3.145, 1.816, 0.334], [-4.718, 4.54, 0.334], [-6.291, -3.632, 2.3], [-1.573, 4.54, 2.3], [-4.718, -0.908, 2.3], [-6.291, 1.816, 2.3], [-1.573, -0.908, 2.3], [-3.145, 1.816, 2.3], [-4.718, 4.54, 2.3], [-4.718, -2.724, 2.872], [-6.291, 0.0, 2.872], [-3.145, 0.0, 2.872], [-4.718, 2.724, 2.872], [0.0, 0.0, 2.872], [-1.573, 2.724, 2.872], [-3.145, 5.448, 2.872], [-4.758, -2.765, 4.797], [-6.255, 0.037, 4.736], [-3.145, 0.01, 4.966], [-4.701, 2.718, 4.8], [0.02, 0.008, 4.83], [-1.56, 2.745, 4.773], [-3.212, 5.454, 4.743], [-6.34, -3.617, 5.514], [-1.574, 4.59, 5.447], [-4.774, -0.966, 5.356], [-6.258, 1.819, 5.439], [-1.524, -0.939, 5.318], [-3.104, 1.911, 5.469], [-4.758, 4.519, 5.422], [-3.182, -0.082, 7.452], [-2.937, 5.203, 7.522], [-6.536, -0.211, 7.53], [-3.087, 1.756, 7.503], [-6.311, -3.695, 7.512], [-6.267, 1.701, 7.5], [-1.585, -1.046, 7.64], [-4.676, 4.45, 7.434], [-4.791, -1.003, 7.49], [-1.588, 4.414, 8.522], [-6.249, -5.501, 8.01], [-4.655, 2.638, 8.066], [-4.701, -2.847, 8.065], [-1.557, 2.489, 8.445], [-1.652, 4.362, 10.374], [-6.284, 1.66, 10.205], [-1.62, -1.082, 9.961], [-4.685, -1.011, 10.35], [0.005, -0.147, 9.915], [-4.7, 2.625, 9.982], [-4.789, 4.39, 10.72], [-4.712, -2.841, 9.983], [-1.593, 2.437, 10.378], [-6.262, -0.112, 10.786], [-3.177, 5.401, 10.87], [-3.075, -0.225, 10.798], [-6.184, -3.879, 11.506], [-3.317, 1.877, 11.719], [-2.584, -1.592, 12.717], [-6.67, -0.168, 12.987], [-5.198, 4.097, 13.436], [-1.248, 2.862, 13.874], [-4.235, 0.229, 14.091], [-1.904, 7.239, 14.034], [-5.838, 2.093, 15.665], [-2.735, 4.723, 15.67], [-5.106, -2.125, 15.625], [-1.924, 0.724, 15.716], [-5.851, -4.316, 17.302], [-2.742, -1.62, 17.254], [-6.66, -0.242, 17.23], [-3.521, 2.522, 17.296], [-4.306, 0.21, 18.947], [-1.151, 2.96, 18.974], [-5.078, 4.319, 18.98], [-1.945, 7.008, 18.956], [-5.875, 2.03, 20.613], [-2.724, 4.761, 20.641], [-5.088, -2.042, 20.622], [-1.945, 0.672, 20.607], [-2.749, -1.569, 22.27], [-5.874, -4.325, 22.256], [-3.523, 2.454, 22.268], [-6.625, -0.222, 22.272]]}, "structure_relaxed_in_r2scan": {"lattice_angstrom": [[-1.573, 8.172, 0.0], [-6.291, -5.448, 0.0], [-1.124, -3.29, 38.12]], "species": ["As", "As", "As", "As", "Y", "Y", "Y", "Y", "N", "N", "N", "N", "N", "N", "N", "Ga", "Ga", "Ga", "Ga", "Ga", "Ga", "Ga", "N", "N", "N", "N", "N", "N", "N", "Al", "Al", "Al", "Al", "Al", "Al", "Al", "N", "N", "N", "N", "N", "N", "N", "Ga", "Ga", "Ga", "Ga", "Ga", "Ga", "Ga", "N", "N", "N", "N", "N", "N", "N", "Al", "Al", "Al", "Al", "Al", "Al", "Al", "N", "N", "N", "N", "N", "N", "N", "Ga", "Ga", "Ga", "Ga", "Ga", "Ga", "Ga", "N", "N", "N", "N", "N", "N", "N", "Al", "Al", "Al", "Al", "Al", "Al", "Al", "N", "N", "N", "N", "N", "N", "N", "Ga", "Ga", "Ga", "Ga", "Ga", "Ga", "Ga", "Al", "Al", "Al", "N", "N", "N", "N", "N", "N", "N", "Al", "Al", "Al", "Al", "Ga", "Ga", "Ga", "Ga", "N", "N", "Ga", "N", "N", "N", "N", "N", "Y", "Y", "Y", "Y", "As", "As", "As", "As", "Y", "Y", "Y", "Y", "As", "As", "As", "As", "Y", "Y", "Y", "Y", "As", "As", "As", "As", "Y", "Y", "Y", "Y"], "cartesian_positions_angstrom": [[-6.295, 0.872, -14.092], [-5.498, -3.171, -14.08], [-2.398, -0.469, -14.086], [-3.15, 3.616, -14.013], [-7.877, 2.704, -12.704], [-3.109, -2.681, -12.407], [-4.032, 1.343, -12.4], [-7.047, -1.448, -12.408], [-4.645, -2.727, -10.565], [-6.324, -0.061, -10.576], [-4.689, 2.68, -10.57], [-3.183, 0.063, -10.566], [-3.202, 5.447, -10.568], [-1.545, 2.774, -10.565], [-1.575, 8.17, -10.49], [-1.624, -0.891, -9.903], [-6.251, -3.601, -9.904], [-6.282, 1.767, -9.906], [-4.719, -0.91, -9.877], [-1.64, 4.591, -9.786], [-4.724, 4.457, -9.779], [-3.07, 1.855, -9.786], [-6.283, 1.806, -7.914], [-1.585, -0.909, -7.912], [-6.286, -3.622, -7.912], [-4.719, -0.909, -7.892], [-1.586, 4.55, -7.858], [-4.718, 4.523, -7.853], [-3.131, 1.824, -7.857], [-0.0, -0.0, -7.358], [-3.146, -0.007, -7.32], [-6.284, 0.004, -7.319], [-4.725, -2.721, -7.318], [-3.155, 5.463, -7.299], [-1.555, 2.726, -7.301], [-4.725, 2.707, -7.299], [-4.718, -2.724, -5.423], [-6.29, 0.0, -5.424], [-3.146, -0.001, -5.424], [-4.72, 2.719, -5.412], [0.0, -0.0, -5.446], [-1.568, 2.725, -5.414], [-3.148, 5.452, -5.412], [-6.287, -3.638, -4.761], [-1.572, 4.542, -4.758], [-4.718, -0.908, -4.76], [-6.298, 1.815, -4.761], [-1.57, -0.902, -4.761], [-3.144, 1.814, -4.758], [-4.72, 4.539, -4.758], [-6.291, -3.632, -2.798], [-1.573, 4.54, -2.798], [-4.718, -0.908, -2.798], [-6.291, 1.816, -2.798], [-1.573, -0.908, -2.798], [-3.145, 1.816, -2.798], [-4.718, 4.54, -2.798], [-4.718, -2.724, -2.226], [-6.291, 0.0, -2.226], [-3.145, 0.0, -2.226], [-4.718, 2.724, -2.226], [0.0, 0.0, -2.226], [-1.573, 2.724, -2.226], [-3.145, 5.448, -2.226], [-4.718, -2.724, -0.334], [-6.291, 0.0, -0.334], [-3.145, 0.0, -0.334], [-4.718, 2.724, -0.334], [0.0, 0.0, -0.334], [-1.573, 2.724, -0.334], [-3.145, 5.448, -0.334], [-6.291, -3.632, 0.334], [-1.573, 4.54, 0.334], [-4.718, -0.908, 0.334], [-6.291, 1.816, 0.334], [-1.573, -0.908, 0.334], [-3.145, 1.816, 0.334], [-4.718, 4.54, 0.334], [-6.291, -3.632, 2.3], [-1.573, 4.54, 2.3], [-4.718, -0.908, 2.3], [-6.291, 1.816, 2.3], [-1.573, -0.908, 2.3], [-3.145, 1.816, 2.3], [-4.718, 4.54, 2.3], [-4.718, -2.724, 2.872], [-6.291, 0.0, 2.872], [-3.145, 0.0, 2.872], [-4.718, 2.724, 2.872], [0.0, 0.0, 2.872], [-1.573, 2.724, 2.872], [-3.145, 5.448, 2.872], [-4.72, -2.737, 4.758], [-6.309, 0.004, 4.765], [-3.146, 0.005, 4.764], [-4.714, 2.726, 4.765], [0.016, 0.016, 4.756], [-1.57, 2.725, 4.765], [-3.145, 5.428, 4.77], [-6.3, -3.621, 5.455], [-1.572, 4.522, 5.463], [-4.736, -0.918, 5.386], [-6.282, 1.822, 5.434], [-1.55, -0.913, 5.375], [-3.14, 1.833, 5.438], [-4.728, 4.536, 5.447], [-3.144, -0.025, 7.809], [-3.146, 5.458, 7.926], [-6.296, 0.019, 7.96], [-3.142, 1.814, 7.398], [-6.31, -3.607, 7.415], [-6.272, 1.823, 7.395], [-1.527, -0.918, 7.331], [-4.731, 4.546, 7.426], [-4.756, -0.92, 7.328], [-1.581, 4.524, 7.457], [-6.254, -5.415, 7.958], [-4.697, 2.71, 8.039], [-4.753, -2.71, 7.996], [-1.598, 2.681, 8.147], [-1.581, 4.558, 10.44], [-6.312, 1.9, 10.643], [-1.794, -0.615, 10.023], [-4.368, -0.619, 10.067], [-0.04, 0.054, 9.824], [-4.73, 2.789, 9.919], [-4.722, 4.613, 10.333], [-4.682, -2.55, 9.919], [-1.645, 2.713, 10.044], [-6.185, 0.053, 9.89], [-3.158, 5.591, 9.876], [-3.048, 0.019, 11.37], [-6.225, -3.608, 11.211], [-3.399, 2.2, 11.803], [-2.658, -1.415, 12.917], [-6.564, 0.079, 12.825], [-5.13, 4.263, 13.656], [-1.157, 3.02, 13.831], [-4.274, 0.384, 14.269], [-1.885, 7.228, 14.177], [-5.833, 2.221, 15.754], [-2.707, 4.804, 15.661], [-5.1, -2.009, 15.662], [-1.881, 0.853, 15.758], [-5.841, -4.2, 17.392], [-2.718, -1.522, 17.328], [-6.652, -0.151, 17.344], [-3.488, 2.618, 17.378], [-4.285, 0.309, 18.991], [-1.133, 3.073, 19.03], [-5.052, 4.433, 19.026], [-1.93, 7.111, 18.999], [-5.855, 2.134, 20.687], [-2.706, 4.866, 20.724], [-5.067, -1.942, 20.707], [-1.927, 0.771, 20.684], [-2.728, -1.478, 22.314], [-5.856, -4.223, 22.3], [-3.502, 2.563, 22.308], [-6.616, -0.12, 22.312]]}}], "notes_on_the_results": {"notes": ["the search could add or remove atoms at the chemical potentials given, as if from a reservoir, and the interface energy includes what that gained; had the two crystals been their only source, with pure elements left over or the alloy's proportions shifted, the same cells would give 2.53 J/m², or less if those elements reacted in turn"]}, "run_times": ["structure search with the learned potential PET-MAD, 2 runs (160 atoms): 723 to 750 s each on 16 vCPUs (AMD EPYC).", "r²SCAN relaxation in our DFT code, 2 runs (160 atoms): 352 to 633 s each on 16 vCPUs (AMD EPYC).", "r²SCAN single point in our DFT code (160 atoms): 650 s on 16 vCPUs (AMD EPYC).", "r²SCAN single point in our DFT code (160 atoms): 146 s on 16 vCPUs (AMD EPYC)."]}